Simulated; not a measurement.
{"series": "Guests making the same hops into vacancies of amorphous Pd₇₈Cu₆Si₁₆, in which only the guest changes", "guest": "Pb", "host": "amorphous Pd₇₈Cu₆Si₁₆", "what": "One Pb atom on a site of Pd, hopping into a vacancy of that site's element beside it. A real glass needn't diffuse by vacancies, which can close up, above all when it's warm.", "method": "Plane-wave PAW DFT in our DFT code, in neutral cells at the host's own lattice, with a Gaussian smearing of 0.1 eV and no vibrational terms. r²SCAN relaxed the atoms to about 0.025 eV/Å, and ran climbing-image elastic bands to 0.06, at the one k-point (¼, ¼, ¼) and without the program's default test that a top has only one unstable direction. Its energies are single points with a search for lower electronic states, on a shifted 2×2×2 mesh, with a smooth cutoff centred on 510 eV, and are extrapolated to no smearing. PBEsol and RPBE have the same structures, scaled to the host's volume in that functional, with no relaxation or search of their own, so a very low barrier can come out negative. They start from r²SCAN's state, or for a foreign guest from V to Ni afresh, with a moment on it.", "search": "The learned potential PET-MAD-S 1.6 tried 24 random vacancies, each with up to three of its nearest like atoms. 19 stayed open at both ends of a hop with a barrier, and each took its easiest such hop. r²SCAN ran 12 of them for the host's own atom, and these are among those that it confirmed. So they aren't a fair sample of all its sites, and probably favour that atom over a guest. A guest starts from that atom's band. The potential also relaxed three bowed paths for it, and r²SCAN ran the lowest that went another way, if that was about as low. Other neighbours' hops, and the vacancy's way back round the guest, weren't tried.", "definitions": "The substitution energy is that of exchanging a host atom for the guest, with both elements as reservoirs. It and the binding count from any lower state to which the host relaxed once its atom was put back (host_settled_by_eV). A vacancy's formation energy is against its own element too. The binding is positive where the guest makes the vacancy cheaper to form. The barrier is the path's top over its start. The activation over the host's own atom is the guest's barrier, less that atom's on the same hop and less the binding. An element's reference is its crystal, relaxed in each functional: face-centred cubic Pb; face-centred cubic Pd (μB an atom: 0.4 in r²SCAN, 0.2 in PBEsol, 0.4 in RPBE, though the real metal is no magnet). A rate is (kT/h) exp(−barrier/kT), with that prefactor assumed, for a guest that is already at the start. It ignores the hop back, and so is no rate of diffusion. Neighbours lie within 0.45 Å of the sum of the two covalent radii. Charges and volumes are Bader's, and are null where the program warned of unstable basins at or beside the guest, and for Be, whose charges proved erratic. Moments are Hirshfeld's, and in a host that is otherwise no magnet a small one on the cell alone may be an artefact. atoms_near lists those within 3.6 Å of the guest, by their x, y and z from it in Å. band is at the one k-point, and gives each image's distance of the guest from its start in Å, and its energy in eV. Of the other bands, an unfinished one was usually stopped as too high, so its top is no saddle, and one to no well ends under 0.05 eV below its top. band's_warnings are the program's own codes. estimated_change_at_a_relaxed_volume_eV comes from the pressures and the bulk modulus, and isn't included in any value.", "lab_check": "This missed its check. In 16 cases in Pd–Cu–Si and Fe–Ni–B glasses, changes between guests in the main method's mean activation over the host's own atom were set against those in measured activation energies of diffusion (as tabulated by Faupel et al., Rev. Mod. Phys., 2003). They were off by a mean of 0.92 eV, or 105% of their measured size, and 20 of the 45 over 0.3 eV had the right sign. No barrier, binding, substitution energy or vacancy's energy was checked by itself.", "known_errors": "Sites differ, and one guest's barriers in one host scatter by a median 60% of their mean. A missed path leaves a barrier too high. Twice as many bowed paths from another seed moved 48 barriers by a mean of 0.000 eV (0.0% of their mean size). Going from the one k-point to the mesh moved 1309 barriers of voids and vacancies by a mean of 0.05 eV (5% of their mean size), and a 3×3×3 mesh then moved 16 voids' barriers by a mean of 0.02 eV (1% of their mean size). VASP's r²SCAN, on the same structures, differed from 23 barriers by a mean of 0.005 eV (0.5% of their mean size). The test of a top's order left 13 voids' barriers unchanged, 12 of them in metallic glasses. Three more, in trial cells of nitrides, gave no comparison, as the repeat found a lower start. No larger cell was tried.", "the_host": {"cells": "3 periodic cells with no surface, chosen from four or five for a low energy and no strong Bragg peak, though so small a cell can be partly ordered or demixed. Learned potentials quenched them from the melt (NEP89, under 1 GPa, at about 2 and 30 K/ps). The learned PET-MAD-S 1.6 annealed each briefly and kept whichever of 480 or more local disturbances, swaps of unlike atoms among them, lowered it, and r²SCAN relaxed it to about zero stress. Such a glass can still settle further, and a deposited film can be more porous, less pure or crystalline.", "atoms_in_a_cell": {"Cu": 6, "Pd": 78, "Si": 16}, "in_r²SCAN_without_spin": {"density_g_cm3": 10.33, "one_cell's_rough_bulk_modulus_GPa": 170, "states_at_the_Fermi_level_per_eV_and_atom": 0.42, "mean_Bader_charges_e": {"Cu": 0.23, "Pd": -0.25, "Si": 1.13}}}, "over_the_hops": {"on_Pd_sites": {"substitution_energy_eV": {"count": 4, "mean": {"r²SCAN": 0.51, "PBEsol": 0.52, "RPBE": 0.57}, "r²SCAN's_range": [0.33, 0.74], "r²SCAN's_standard_error": 0.08, "methods'_agreement_beyond_0.05_eV": {"on_each_member's_sign": {"agree": 4, "disagree": 0}, "on_each_pair's_order": {"agree": 5, "disagree": 0, "too_close_to_tell": 1}}}, "binding_to_the_vacancy_eV": {"count": 2, "mean": {"r²SCAN": 0.27, "PBEsol": 0.28, "RPBE": 0.27}, "r²SCAN's_range": [0.15], "r²SCAN's_standard_error": 0.12, "methods'_agreement_beyond_0.05_eV": {"on_each_member's_sign": {"agree": 2, "disagree": 0}, "on_each_pair's_order": {"agree": 1, "disagree": 0}}}, "barrier_eV": {"count": 2, "mean": {"r²SCAN": 0.44, "PBEsol": 0.55, "RPBE": 0.38}, "r²SCAN's_range": [0.5], "r²SCAN's_standard_error": 0.06, "methods'_agreement_beyond_0.05_eV": {"on_each_member's_sign": {"agree": 2, "disagree": 0}, "on_each_pair's_order": {"agree": 1, "disagree": 0}}}, "activation_over_the_host's_own_atom_eV": {"count": 1, "mean": {"r²SCAN": -0.25, "PBEsol": -0.26, "RPBE": -0.23}, "methods'_agreement_beyond_0.05_eV": {"on_each_member's_sign": {"agree": 1, "disagree": 0}}}}}, "hops": [{"hop": 1, "cell": 1, "between_sites_of": "Pd", "no_binding": "Beside the vacancy the guest led to an arrangement that is lower for the host's own atom too, and that gain would count as binding.", "doubts": ["Some of these results are doubtful; see the notes after them."], "barrier_eV": {"r²SCAN": 0.5, "PBEsol": 0.65, "RPBE": 0.42}, "end_over_start_eV": {"r²SCAN": -0.07, "PBEsol": -0.2, "RPBE": -0.04}, "substitution_energy_eV": {"r²SCAN": 0.48, "PBEsol": 0.51, "RPBE": 0.53}, "barrier_of_the_host's_own_atom_eV": {"r²SCAN": 0.26, "PBEsol": 0.37, "RPBE": 0.22}, "vacancy's_formation_energy_with_no_guest_eV": {"r²SCAN": 0.85, "PBEsol": 0.96, "RPBE": 0.75}, "log10_of_the_hop's_rate_per_s": {"100 °C": {"r²SCAN": 6.1, "PBEsol": 4.0, "RPBE": 7.2, "spread": 3.2}, "400 °C": {"r²SCAN": 9.4, "PBEsol": 8.2, "RPBE": 10.0, "spread": 1.8}}, "in_r²SCAN": {"with_no_vacancy": {"distance_from_the_site_Å": 0.2, "neighbours": {"Pd": {"count": 9, "shortest_Å": 2.68, "mean_Å": 2.8}, "Si": {"count": 2, "shortest_Å": 2.84, "mean_Å": 2.93}}, "charge_e": 0.65, "volume_Å³": 17.3, "moment_μB": 0.0}, "at_the_start": {"neighbours": {"Pd": {"count": 9, "shortest_Å": 2.73, "mean_Å": 2.86}, "Si": {"count": 1, "shortest_Å": 3.0, "mean_Å": 3.0}}, "charge_e": 0.63, "volume_Å³": 18.8, "moment_μB": 0.0, "atoms_near": "Pd -2.33 -1.41 0.01; Pd 1.97 1.89 -0.13; Pd 2.50 -1.00 -0.49; Pd 0.18 -2.69 -0.63; Pd -2.17 0.81 1.60; Pd -1.70 2.03 -1.03; Pd 2.01 0.13 2.08; Pd 0.81 -0.95 -2.73; Si -0.21 0.86 2.87; Si -1.24 0.49 -2.80; Pd 0.65 1.80 -2.56; Pd 1.23 -2.48 1.98"}, "at_the_top": {"neighbours": {"Pd": {"count": 8, "shortest_Å": 2.62, "mean_Å": 2.77}, "Si": {"count": 1, "shortest_Å": 2.83, "mean_Å": 2.83}}, "charge_e": 0.64, "volume_Å³": 18.8, "moment_μB": 0.0, "atoms_near": "Pd -2.21 -0.26 -1.38; Pd 1.71 -1.65 1.17; Pd -1.96 1.76 0.64; Pd 0.57 -2.27 -1.42; Pd 2.23 0.98 1.33; Pd 2.45 -0.11 -1.33; Pd -1.44 -2.39 0.25; Si 0.22 2.54 1.23; Pd 1.54 2.59 -0.81"}, "moving_most_across_the_top": "the guest", "at_the_end": {"neighbours": {"Pd": {"count": 9, "shortest_Å": 2.65, "mean_Å": 2.8}}, "charge_e": 0.61, "volume_Å³": 18.2, "moment_μB": 0.0}, "jump_Å": 2.4, "neighbours_left_behind": 6, "other_atoms_that_moved_over_1_Å": ["Si 1.8"], "band": [[0.0, 0.0], [0.2, 0.22], [0.7, 0.36], [1.3], [2.3, 0.17], [2.4, 0.06], [2.4, -0.07]], "moved_with_spin": false, "rise_in_the_cell's_pressure_from_start_to_top_GPa": 0.42, "estimated_change_at_a_relaxed_volume_eV": {"barrier": 0.0}}, "notes_on_the_results": {"doubts": ["At the start, a host atom lies over 1 Å from its place in the hop of the host's own atom."]}}, {"hop": 2, "cell": 1, "between_sites_of": "Pd", "barrier_eV": {"PBEsol": 0.45, "RPBE": 0.33}, "end_over_start_eV": {"r²SCAN": -0.05, "PBEsol": -0.04, "RPBE": -0.04}, "substitution_energy_eV": {"r²SCAN": 0.5, "PBEsol": 0.5, "RPBE": 0.59}, "binding_to_the_vacancy_eV": {"RPBE": 0.38}, "activation_over_the_host's_own_atom_eV": {"r²SCAN": -0.25, "PBEsol": -0.26, "RPBE": -0.23}, "barrier_of_the_host's_own_atom_eV": {"r²SCAN": 0.25, "PBEsol": 0.32, "RPBE": 0.18}, "vacancy's_formation_energy_with_no_guest_eV": {"r²SCAN": 1.24, "PBEsol": 1.41, "RPBE": 1.12}, "log10_of_the_hop's_rate_per_s": {"100 °C": {"r²SCAN": 7.6, "PBEsol": 6.9, "RPBE": 8.4, "spread": 1.5}, "400 °C": {"r²SCAN": 10.2, "PBEsol": 9.8, "RPBE": 10.7, "spread": 0.9}}, "in_r²SCAN": {"with_no_vacancy": {"distance_from_the_site_Å": 0.2, "neighbours": {"Pd": {"count": 10, "shortest_Å": 2.68, "mean_Å": 2.87}}, "charge_e": 0.64, "volume_Å³": 17.7, "moment_μB": 0.0}, "at_the_start": {"neighbours": {"Pd": {"count": 8, "shortest_Å": 2.63, "mean_Å": 2.78}, "Si": {"count": 1, "shortest_Å": 3.0, "mean_Å": 3.0}}, "charge_e": 0.65, "volume_Å³": 18.5, "moment_μB": 0.0, "atoms_near": "Pd -2.46 -0.69 -0.62; Pd -0.82 -1.57 2.03; Pd 2.03 -0.78 -1.68; Pd 2.28 1.54 -0.21; Pd 1.40 0.15 2.37; Pd -1.95 1.69 1.01; Pd 0.35 1.76 -2.18; Si 2.84 -0.73 0.62; Pd -0.70 -1.27 -2.71; Si -1.92 1.12 -2.37; Si 0.01 2.43 2.27; Cu -1.43 -3.00 -0.18; Pd 0.50 3.54 0.21"}, "at_the_top": {"neighbours": {"Cu": {"count": 1, "shortest_Å": 2.85, "mean_Å": 2.85}, "Pd": {"count": 6, "shortest_Å": 2.58, "mean_Å": 2.76}, "Si": {"count": 1, "shortest_Å": 2.97, "mean_Å": 2.97}}, "charge_e": 0.63, "volume_Å³": 19.4, "moment_μB": 0.0, "atoms_near": "Pd -1.20 -0.15 2.28; Pd 2.01 0.59 -1.63; Pd -2.57 0.61 -0.44; Pd 1.68 -1.24 1.87; Pd -0.83 0.15 -2.69; Cu -1.97 -2.05 -0.05; Si 2.74 0.81 0.79; Pd 1.06 1.50 2.38; Si 1.12 -1.47 -2.46; Pd 2.69 -2.04 -0.72; Pd 2.01 2.88 -0.08; Pd -0.82 -2.69 -2.15"}, "moving_most_across_the_top": "the guest", "at_the_end": {"neighbours": {"Cu": {"count": 1, "shortest_Å": 2.8, "mean_Å": 2.8}, "Pd": {"count": 9, "shortest_Å": 2.66, "mean_Å": 2.87}, "Si": {"count": 1, "shortest_Å": 2.94, "mean_Å": 2.94}}, "charge_e": 0.61, "volume_Å³": 18.9, "moment_μB": 0.0}, "jump_Å": 2.28, "neighbours_left_behind": 5, "other_atoms_that_moved_over_1_Å": ["Cu 1.3"], "band": [[0.0, 0.0], [0.2, 0.01], [0.5, 0.11], [1.0, 0.35], [1.4, 0.41], [1.9, 0.28], [2.2, 0.09], [2.3, 0.04]], "moved_with_spin": false, "rise_in_the_cell's_pressure_from_start_to_top_GPa": 0.2, "estimated_change_at_a_relaxed_volume_eV": {"barrier": -0.01}}}, {"hop": 3, "cell": 3, "between_sites_of": "Pd", "no_barrier": "From both sites the guest relaxed to within 1 Å of one place, so it makes no hop between them.", "no_binding": "The guest's places with and without the vacancy are 2.1 Å apart, so the difference between two sites would count as binding.", "doubts": ["At the start, the guest lies over 1 Å from its place in the hop of the host's own atom."], "substitution_energy_eV": {"r²SCAN": 0.74, "PBEsol": 0.75, "RPBE": 0.77}, "barrier_of_the_host's_own_atom_eV": {"PBEsol": 0.37}, "vacancy's_formation_energy_with_no_guest_eV": {"r²SCAN": 1.16, "PBEsol": 1.4, "RPBE": 1.01}, "in_r²SCAN": {"with_no_vacancy": {"distance_from_the_site_Å": 0.3, "neighbours": {"Pd": {"count": 10, "shortest_Å": 2.69, "mean_Å": 2.94}, "Si": {"count": 2, "shortest_Å": 2.84, "mean_Å": 2.89}}, "charge_e": 0.59, "volume_Å³": 18.5, "moment_μB": 0.0}, "at_the_start": {"neighbours": {"Cu": {"count": 2, "shortest_Å": 2.91, "mean_Å": 3.02}, "Pd": {"count": 9, "shortest_Å": 2.68, "mean_Å": 2.89}}, "charge_e": 0.61, "volume_Å³": 19.7, "moment_μB": 0.0, "atoms_near": "Pd -1.05 1.98 1.47; Pd 1.05 -2.38 0.79; Pd 2.22 -0.27 -1.72; Pd 1.56 2.34 0.22; Pd -1.68 -2.31 -0.14; Pd 0.06 -1.96 -2.13; Pd 0.33 1.90 -2.16; Cu -1.99 1.94 -0.88; Pd -2.63 -0.40 1.53; Cu -1.43 0.04 -2.78; Pd 3.10 0.11 0.79; Si -0.98 -2.48 2.20"}}}, {"hop": 4, "cell": 3, "between_sites_of": "Pd", "no_barrier": "From both sites the guest relaxed to within 1 Å of one place, so it makes no hop between them.", "substitution_energy_eV": {"r²SCAN": 0.33, "PBEsol": 0.31, "RPBE": 0.38}, "binding_to_the_vacancy_eV": {"r²SCAN": 0.15, "PBEsol": 0.17, "RPBE": 0.17}, "barrier_of_the_host's_own_atom_eV": {"r²SCAN": 0.4, "PBEsol": 0.43, "RPBE": 0.32}, "vacancy's_formation_energy_with_no_guest_eV": {"r²SCAN": 1.15, "PBEsol": 1.27, "RPBE": 1.01}, "in_r²SCAN": {"with_no_vacancy": {"distance_from_the_site_Å": 0.3, "neighbours": {"Cu": {"count": 2, "shortest_Å": 2.66, "mean_Å": 2.75}, "Pd": {"count": 8, "shortest_Å": 2.7, "mean_Å": 2.9}, "Si": {"count": 1, "shortest_Å": 2.94, "mean_Å": 2.94}}, "charge_e": 0.53, "volume_Å³": 18.8, "moment_μB": 0.0}, "at_the_start": {"neighbours": {"Cu": {"count": 1, "shortest_Å": 3.0, "mean_Å": 3.0}, "Pd": {"count": 7, "shortest_Å": 2.79, "mean_Å": 2.9}, "Si": {"count": 1, "shortest_Å": 2.78, "mean_Å": 2.78}}, "charge_e": 0.51, "volume_Å³": 21.2, "moment_μB": 0.0, "atoms_near": "Si -1.63 1.09 -1.97; Pd -2.35 -0.39 1.45; Pd 2.68 -0.79 0.16; Pd 1.36 -0.39 2.51; Pd 1.92 1.83 1.14; Pd -0.36 -2.45 1.58; Pd -1.99 -2.07 -0.73; Cu 0.33 -1.79 -2.39; Pd 1.21 2.34 -1.50; Cu 1.39 -2.95 -0.36; Pd 2.29 0.02 -2.39; Si -0.95 -0.73 3.32"}}}], "run_times": ["r²SCAN relaxations and elastic bands in our DFT code, for a hop into a vacancy, 6 runs (99 atoms): 19 to 42 s each on one H200.", "searches for lower electronic states, and single points in r²SCAN, PBEsol and RPBE, in our DFT code, 12 runs (99 to 100 atoms): 31 to 97 s each on one H200.", "a search for paths on the learned potential PET-MAD-S 1.6, 4 runs (99 atoms): 27 to 357 s each on 4 vCPUs (AMD EPYC, Intel Xeon).", "r²SCAN relaxations in our DFT code, of a guest on the host's site, 4 runs (100 atoms): 13 to 18 s each on one H200.", "r²SCAN relaxations and elastic bands in our DFT code, for a hop into a vacancy, 2 runs (99 atoms): 30 to 39 s each on one H100.", "r²SCAN relaxation of an element's crystal in our DFT code, 2 runs (1 atoms): 8 to 9 s each on 8 vCPUs (AMD EPYC).", "PBEsol relaxation of an element's crystal in our DFT code, 2 runs (1 atoms): 6 to 9 s each on 8 vCPUs (AMD EPYC).", "RPBE relaxation of an element's crystal in our DFT code, 2 runs (1 atoms): 8 to 9 s each on 8 vCPUs (AMD EPYC).", "searches for lower electronic states, and single points in r²SCAN, PBEsol and RPBE, in our DFT code, 3 runs (100 atoms): 29 to 38 s each on one H100."]}